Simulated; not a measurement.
{"formula": "C8H8Br2N4O2Re", "space_group": "C2/c", "property": "magnetic ground state among collinear orders", "method": {"name": "r²SCAN+rVV10", "program": "dft", "known_error": "On insulators without a U in our tests, it told rightly whether a magnet has a net moment or is an antiferromagnet in 124 of 135, missed measured ordered moments by 0.4 μB on average, and gave an order to 9 of 22 that really have none. Its competing phases and elements may have used any of our builds. Put on one zero, their energies agreed within 0.13 meV per atom in nine of ten, but about one magnetic run in fifty ended in another state."}, "notes": ["The moments are spins alone, and a site's is that within a sphere whose radius is about 0.4 of its atom's shortest bond.", "The values with spin–orbit coupling rest on a further run, with no atom moved and the spins started along c. All the others leave it out.", "Without a U, the gap in r²SCAN+rVV10 of a compound with moments on an open d shell can be several times too narrow.", "The magnetic orders were compared without spin–orbit coupling, which is strong on Re, and can change which is lowest."], "caution": "Some of these results are doubtful; see the notes after them.", "structure": {"cell": {"a": 7.303, "b": 13.944, "c": 12.511, "beta": 88.79}, "sites": [["Re", "4e", 0, 0.1335, 0.25], ["C", "8f", 0.0912, 0.3357, 0.3663], ["C", "8f", 0.1281, 0.0296, 0.3126], ["C", "8f", 0.1753, 0.2604, 0.6439], ["C", "8f", 0.2326, 0.3803, 0.4156], ["O", "8f", 0.2, 0.0371, 0.8481], ["N", "8f", 0.1217, 0.1817, 0.5919], ["N", "8f", 0.1506, 0.2477, 0.3289], ["H", "8f", -0.0039, 0.172, 0.5602], ["H", "8f", 0.047, 0.36, 0.1443], ["H", "8f", 0.0876, 0.3212, 0.6591], ["H", "8f", 0.2425, 0.4498, 0.4529], ["Br", "8f", 0.2298, 0.1483, 0.0967]], "relaxed_in": "r²SCAN+rVV10", "starting_structure": "a measured one from the Crystallography Open Database"}, "values": {"magnetic_order": "ferromagnetic", "kind_of_order_is_decided_in_this_method": false, "net_moment_μB_per_formula_unit": 1.0, "magnetisation_T": 0.037, "site_moments_μB": {"Re": 0.34, "Br": 0.06}, "with_spin_orbit": {"sizes_of_spin_moments_μB": {"Re": 0.32}, "net_spin_moment_μB_per_formula_unit": 0.97}, "without_it_on_the_same_k_points": {"sizes_of_spin_moments_μB": {"Re": 0.34}, "net_spin_moment_μB_per_formula_unit": 1.0}, "list_of_orders": [{"order": "spins opposed in all of the Re–Re pairs at 7.28 Å, none at 7.30 Å and all at 7.87 Å", "energy_meV_per_magnetic_atom": -0.6}, {"order": "spins opposed in half of the Re–Re pairs at 7.28 Å, all at 7.30 Å and half at 7.87 Å", "energy_meV_per_magnetic_atom": -0.4}, {"order": "spins opposed in all of the Re–Re pairs at 7.28 Å, all at 7.30 Å and half at 7.87 Å", "energy_meV_per_magnetic_atom": -0.2}, {"order": "parallel spins", "energy_meV_per_magnetic_atom": 0}]}, "ground_state": {"method": "r²SCAN+rVV10", "program": "dft", "energy_above_hull_meV_per_atom": 230}, "notes_on_the_results": {"notes": ["By their coarse meshes of k-points, the list's energies can be several meV off.", "The magnetic order is undecided, since the lowest states are too close to rank with confidence. One of them has opposed spins and no net moment, and the values are for another. The spins lie 7.3 Å or more apart and hardly couple, so they would be paramagnetic at all but the lowest temperatures.", "No state is clearly lower than this one, of those found from ten collinear starts. The list's distances and energies, per Re, are from rougher runs with fewer k-points, on the structure relaxed from parallel spins. With the full k-points, and relaxed only where that promised a gain, the best other state lies 0.6 meV per Re lower. That is so slight that parallel spins are shown by convention. The gap depends on the order: in r²SCAN+rVV10 and on the same k-points, another state, with opposed spins and no net moment, has a gap that is 0.09 eV wider. The list leaves out further states, from +0.1 up."]}}